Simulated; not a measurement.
{"reaction": "Zr(NHEt)(NMe2)3 → ZrH(NMe2)3 + HN=CHMe", "what": "β-Hydride elimination from NHEt in tris(dimethylamido)(ethylamido)zirconium, in the gas", "ligands": {"NHEt": "ethylamido", "NMe2": "dimethylamido"}, "about": "Each species is calculated as one uncharged molecule in vacuum, in its lowest form found, whatever its form in a real solid, liquid or vapour. Molecules are chosen to fill series, and some have never been made.", "series": ["β-Hydride elimination from NHEt in M(NHEt)(NMe2)3, in the gas", "β-Hydride elimination from X in Zr(NMe2)3X, in the gas"], "method": {"program": "The DFT code, in Gaussian basis sets, with all electrons and scalar relativity (X2C).", "structures": "Shapes, conformers and spins were searched with the learned potential OrbMol-v2. The lowest few of each spin were then relaxed in PBE0-D3(BJ), which also gave the harmonic vibrations. That used x2c-TZVPPall on C and H, and the energies' basis on other atoms.", "energies": "Single points on those structures, each with a search for lower electronic states, in x2c-TZVPPall (quadruple zeta from K on) with added diffuse functions, and with no counterpoise correction. Open shells are unrestricted, and so is a singlet where that lowers it. Each species has the spin that is lowest in ωB97M-V, which is the main method. ωB97M(2) is a double hybrid.", "CCSD(T)": "On restricted Hartree–Fock orbitals, in x2c-TZVPPall, plus MP2's change on going to x2c-QZVPPall with added diffuse functions. Hf to Hg instead have cc-pwCVTZ-PP and cc-pwCVQZ-PP, with core potentials. The valence is correlated, with any shells just under it, and the rest is frozen. It isn't extrapolated to a complete basis.", "thermal_terms": "An ideal gas at 1 bar, of rigid rotors with PBE0-D3(BJ)'s unscaled harmonic vibrations. The entropy of modes under about 100 cm⁻¹ is damped by Grimme's formula. Only one conformer counts, so entropies and free energies of floppy molecules are rough. All the methods share these terms, and the spin–orbit shift.", "charges_and_bond_orders": "Intrinsic charges and spin populations come from the DFT code's own form of intrinsic atomic orbitals, and bond orders are Wiberg–Mayer indices in similar orbitals.", "spin_orbit_coupling": "Its shift is that of self-consistent two-component PBE0, in a triple-zeta basis with spin–orbit core potentials on heavy atoms. A light degenerate radical has its first-order lowering instead, and a free F, Cl or Br atom has its hydride's shift plus that lowering (an atom's from the DFT code's built-in PBE atom)."}, "check_against_measurements": "This kind of step is unchecked, as the check had no such case. On 16 measured enthalpies of reductive elimination (of H2, CH4, SiH4 or a halogen, mostly from groups 13 and 14), ωB97M-V is off by a mean of 11 kJ/mol (3.7%), and passes the marks that were set beforehand.", "check_of_the_search": "Of 139 random reactions that were searched again, with 2.5 times the effort and other random starts, 0 of 263 species and 2 of 32 saddles came out over 4 kJ/mol lower. The largest fall in a barrier was 41 kJ/mol (13%). The reaction enthalpies moved by a mean of 0.1 kJ/mol (0.04%). That leaves out 1 whose repeat hadn't ended.", "products_less_reactants": {"enthalpy_at_298_K_kJ_per_mol": {"ωB97M-V": 175.9, "PBE0-D3(BJ)": 188.1, "r²SCAN-D4": 181.6, "ωB97M(2)": 178.9, "CCSD(T)": 177.8}, "agreement": "The 5 values agree on its sign. They span 12 kJ/mol, or 7% of ωB97M-V's.", "its_parts_kJ_per_mol": {"ωB97M-V electronic energy": 193.6, "spin–orbit shift": 0.0, "PBE0-D3(BJ) zero-point energy": -17.0, "heating to 298 K": -0.6}, "PBE0-D3(BJ)_entropy_at_298_K_J_per_mol_K": 156, "ωB97M-V_Gibbs_energy_at_1_bar_kJ_per_mol": {"298 K": 129, "500 K": 95, "700 K": 59}, "D3(BJ)_dispersion's_part_of_PBE0's_value_kJ_per_mol": 15.7}, "barrier": {"path": "One step, in the reactant's spin, in which a hydrogen moves from the ligand's β carbon to the centre, through a four-membered ring. No other mechanism was searched, and one may be faster.", "search": "It's the lowest found in 40 tries with the learned potential OrbMol-v2, refined in PBE0-D3(BJ). It was followed downhill to both sides in PBE0-D3(BJ) too.", "check_against_measurements": "This reaction counts as unchecked, as the check had too few cases like it. A check on 9 measured activation energies (of β-hydride elimination from alkyls of B, Al and Ga, and of the decay of SiH4, Si2H6 and GeH4) missed its marks, as only 5 gave a saddle in PBE0. With ωB97M-V added for such saddles, 9 of the same cases give one, and ωB97M-V is off by a mean of 10 kJ/mol (6.3%), and most on Si2H6, whose saddle lies under its products. Its changes between like molecules are 83% off, and too few are clear for a verdict.", "notes": ["In enthalpy the saddle lies below the separate products, so parting those takes more than this barrier."], "from_the_separate_reactants_to_the_saddle_without_tunnelling": {"enthalpy_at_298_K_kJ_per_mol": {"ωB97M-V": 157.1, "PBE0-D3(BJ)": 163.9, "r²SCAN-D4": 155.0, "ωB97M(2)": 160.2, "CCSD(T)": 158.9}, "agreement": "The 5 values agree on its sign. They span 9 kJ/mol, or 6% of ωB97M-V's.", "its_parts_kJ_per_mol": {"ωB97M-V electronic energy": 171.7, "spin–orbit shift": 0.0, "PBE0-D3(BJ) zero-point energy": -11.9, "heating to 298 K": -2.6}, "PBE0-D3(BJ)_entropy_at_298_K_J_per_mol_K": -22, "ωB97M-V_Gibbs_energy_at_1_bar_kJ_per_mol": {"298 K": 164, "500 K": 166, "700 K": 168}, "D3(BJ)_dispersion's_part_of_PBE0's_value_kJ_per_mol": -2.6}, "saddle_in_PBE0-D3(BJ)": {"imaginary_wavenumber_cm⁻¹": 127, "breaking": [{"bond": "C–H", "length_Å": 2.088, "order": 0.14}, {"bond": "Zr–N", "length_Å": 2.413, "order": 0.31}], "forming": [{"bond": "Zr–H", "length_Å": 1.956, "order": 0.59}], "moving_hydrogen's_intrinsic_charge_e": -0.36, "centre's_intrinsic_charge_e": 1.3, "atoms_Å": "Zr 0.000 0.000 0.000; C 0.912 3.866 -0.394; C 0.066 2.801 0.211; N -0.926 2.200 -0.353; H 0.525 4.841 -0.081; H 0.895 3.817 -1.483; H 1.940 3.784 -0.045; H 1.481 1.266 0.167; H 0.171 2.669 1.288; H -0.977 2.426 -1.344; C -2.165 0.012 -2.214; N -0.826 -0.383 -1.857; C -0.236 -1.199 -2.887; H -2.635 0.591 -1.415; H -2.185 0.632 -3.126; H -2.806 -0.859 -2.413; H 0.767 -1.519 -2.606; H -0.162 -0.659 -3.843; H -0.830 -2.106 -3.078; C 1.450 -2.569 1.039; N 1.443 -1.468 0.111; C 2.656 -1.432 -0.661; H 0.529 -2.592 1.624; H 2.298 -2.511 1.740; H 1.534 -3.534 0.517; H 3.546 -1.343 -0.020; H 2.665 -0.577 -1.342; H 2.782 -2.344 -1.266; C -0.388 -0.182 2.898; N -1.122 -0.309 1.666; C -2.532 -0.494 1.855; H 0.679 -0.011 2.698; H -0.453 -1.090 3.516; H -0.745 0.660 3.509; H -2.985 0.344 2.406; H -2.751 -1.412 2.421; H -3.043 -0.572 0.893"}}, "rates": {"method": "Transition-state theory for this one path, with no tunnelling or recrossing. It's capped where the step or its reverse would outrun the collisions of hard spheres 5 Å across. It's the forward rate alone, in the high-pressure limit, so a small molecule at a reactor's pressure can be far slower, and a surface far faster. The rates aren't checked against measurements, and an error of 10 kJ/mol changes one 8-fold at 300 °C. The methods share their entropies, whose error can be tenfold too, and isn't in the spread.", "200 °C": {"log10_of_the_rate_per_s": {"ωB97M-V": -5.3, "PBE0-D3(BJ)": -6.0, "r²SCAN-D4": -5.1, "ωB97M(2)": -5.6, "CCSD(T)": -5.5}, "spread_across_methods_in_powers_of_ten": 1.0, "in_ωB97M-V": {"set_by": "the saddle", "ΔH_kJ_per_mol": 157, "log10_of_the_prefactor_of_exp(−ΔH/RT)_per_s": 12.0}}, "300 °C": {"log10_of_the_rate_per_s": {"ωB97M-V": -2.1, "PBE0-D3(BJ)": -2.7, "r²SCAN-D4": -1.9, "ωB97M(2)": -2.4, "CCSD(T)": -2.3}, "spread_across_methods_in_powers_of_ten": 0.8, "in_ωB97M-V": {"set_by": "the saddle", "ΔH_kJ_per_mol": 156, "log10_of_the_prefactor_of_exp(−ΔH/RT)_per_s": 12.1}}, "400 °C": {"log10_of_the_rate_per_s": {"ωB97M-V": 0.1, "PBE0-D3(BJ)": -0.4, "r²SCAN-D4": 0.3, "ωB97M(2)": -0.1, "CCSD(T)": 0.0}, "spread_across_methods_in_powers_of_ten": 0.7, "in_ωB97M-V": {"set_by": "the saddle", "ΔH_kJ_per_mol": 156, "log10_of_the_prefactor_of_exp(−ΔH/RT)_per_s": 12.2}}}, "species": [{"species": "Zr(NHEt)(NMe2)3", "name": "tris(dimethylamido)(ethylamido)zirconium", "formula": "C8H24N4Zr", "spin": "singlet", "starts_relaxed": {"by the learned potential": 40, "by DFT, until clearly higher": 2}, "in_PBE0-D3(BJ)": {"bonds_to_the_centre": [{"ligand": "NHEt", "count": 1, "distances_Å": {"Zr–N": 2.063}, "bond_order": 0.94, "relaxed_force_constant_N_per_m": 265, "ligand's_intrinsic_charge_e": -0.39}, {"ligand": "NMe2", "count": 2, "distances_Å": {"Zr–N": 2.042}, "bond_order": 0.96, "relaxed_force_constant_N_per_m": 274, "ligand's_intrinsic_charge_e": -0.33}, {"ligand": "NMe2", "count": 1, "distances_Å": {"Zr–N": 2.052}, "bond_order": 0.95, "relaxed_force_constant_N_per_m": 279, "ligand's_intrinsic_charge_e": -0.34}], "angles_degrees": {"N–Zr–N": [107, 108, 110, 111]}, "centre's_charge_e": {"intrinsic": 1.39, "Bader": 2.4}, "dipole_moment_D": 0.51, "highest_filled_level_eV": -5.76, "orbital_gap_eV": 5.46, "zero_point_energy_kJ_per_mol": 852.7, "entropy_at_298_K_J_per_mol_K": 632, "strongest_harmonic_infrared_bands_[cm⁻¹,km/mol]": [[544, 163], [982, 370], [1217, 137], [2961, 673], [2995, 300]], "atoms_Å": "Zr 0.000 0.000 0.000; C 2.518 3.332 -0.080; C 1.402 2.704 0.740; N 0.410 2.020 -0.062; H 2.114 4.073 -0.775; H 3.036 2.571 -0.666; H 3.247 3.836 0.560; H 1.844 1.980 1.436; H 0.940 3.477 1.371; H -0.029 2.661 -0.712; C -2.271 0.053 -1.835; N -0.987 -0.585 -1.689; C -0.677 -1.483 -2.766; H -2.475 0.723 -0.988; H -2.333 0.664 -2.748; H -3.096 -0.674 -1.867; H 0.303 -1.939 -2.612; H -0.660 -0.969 -3.738; H -1.414 -2.296 -2.845; C 2.286 -1.862 1.216; N 1.779 -0.988 0.193; C 2.749 -0.723 -0.841; H 1.526 -2.032 1.980; H 3.176 -1.441 1.709; H 2.579 -2.841 0.809; H 3.663 -0.257 -0.441; H 2.344 -0.036 -1.594; H 3.053 -1.639 -1.368; C -0.916 0.233 2.916; N -1.107 -0.457 1.666; C -2.202 -1.390 1.722; H -0.089 0.946 2.848; H -0.682 -0.464 3.734; H -1.809 0.800 3.216; H -3.151 -0.896 1.982; H -2.031 -2.173 2.475; H -2.339 -1.885 0.757"}}, {"species": "ZrH(NMe2)3", "name": "tris(dimethylamido)hydridozirconium", "formula": "C6H19N3Zr", "spin": "singlet", "starts_relaxed": {"by the learned potential": 32, "by DFT, until clearly higher": 1}, "in_PBE0-D3(BJ)": {"bonds_to_the_centre": [{"ligand": "H", "count": 1, "distances_Å": {"Zr–H": 1.895}, "bond_order": 0.79, "relaxed_force_constant_N_per_m": 138, "ligand's_intrinsic_charge_e": -0.39}, {"ligand": "NMe2", "count": 3, "distances_Å": {"Zr–N": 2.027}, "bond_order": 1.02, "relaxed_force_constant_N_per_m": 295, "ligand's_intrinsic_charge_e": -0.29}], "angles_degrees": {"H–Zr–N": [106], "N–Zr–N": [112]}, "centre's_charge_e": {"intrinsic": 1.26, "Bader": 2.29}, "dipole_moment_D": 2.25, "highest_filled_level_eV": -6.14, "orbital_gap_eV": 5.85, "zero_point_energy_kJ_per_mol": 655.4, "entropy_at_298_K_J_per_mol_K": 526, "strongest_harmonic_infrared_bands_[cm⁻¹,km/mol]": [[569, 270], [977, 373], [1570, 390], [2975, 400], [3013, 220]], "atoms_Å": "Zr 0.000 0.000 0.000; H -0.863 1.528 0.715; C 2.307 0.730 -2.099; N 0.935 0.617 -1.690; C 0.005 1.064 -2.700; H 2.513 0.130 -2.997; H 2.577 1.770 -2.335; H 2.974 0.381 -1.309; H 0.076 0.467 -3.621; H -1.031 0.986 -2.342; H 0.164 2.116 -2.969; C 1.421 -1.821 2.222; N 1.306 -0.637 1.416; C 2.342 0.332 1.683; H 1.364 -1.590 3.295; H 2.378 -2.335 2.051; H 0.622 -2.526 1.987; H 2.207 1.232 1.068; H 3.345 -0.063 1.465; H 2.333 0.666 2.729; C -1.991 -1.968 -1.564; N -1.457 -1.359 -0.378; C -2.120 -1.797 0.829; H -3.058 -1.741 -1.695; H -1.894 -3.063 -1.536; H -1.461 -1.614 -2.451; H -1.702 -1.291 1.711; H -3.193 -1.565 0.816; H -2.011 -2.878 0.992"}}, {"species": "HN=CHMe", "name": "ethanimine", "formula": "C2H5N", "smiles": "CC=N", "spin": "singlet"}], "run_times": ["search over shapes, conformers and spins, with the learned potential OrbMol-v2, 3 runs (8 to 37 atoms): 26 to 655 s each on 4 vCPUs (AMD EPYC).", "PBE0-D3(BJ) relaxations and vibrations, in the DFT code, 2 runs (29 to 37 atoms): 137 to 1,051 s each on 16 vCPUs (AMD EPYC, Intel Xeon).", "single points in four functionals, with PBE0's charges and bond orders, in the DFT code, 3 runs (29 to 37 atoms): 167 to 306 s each on 16 vCPUs (AMD EPYC).", "PBE0-D3(BJ) relaxations and vibrations, in the DFT code (8 atoms): 80 s on 4 vCPUs (AMD EPYC).", "single points in four functionals, with PBE0's charges and bond orders, in the DFT code (8 atoms): 29 s on 4 vCPUs (AMD EPYC).", "PBE0 single points without and with spin–orbit coupling, in the DFT code, 2 runs (37 atoms): 36 to 37 s each on 16 vCPUs (AMD EPYC).", "CCSD(T) in a triple-zeta basis, and MP2 in a quadruple-zeta one, in the DFT code, 3 runs (29 to 37 atoms): 46 to 82 s each on one H200.", "PBE0 single points without and with spin–orbit coupling, in the DFT code (29 atoms): 17 s on 8 vCPUs (AMD EPYC).", "PBE0 single points without and with spin–orbit coupling, in the DFT code (8 atoms): 8 s on 4 vCPUs (AMD EPYC).", "CCSD(T) in a triple-zeta basis, and MP2 in a quadruple-zeta one, in the DFT code (8 atoms): 14 s on 8 vCPUs (AMD EPYC).", "search for the saddle point, with the learned potential OrbMol-v2 (37 atoms): 2,621 s on 4 vCPUs (AMD EPYC).", "PBE0-D3(BJ) saddle search and vibrations, in the DFT code (37 atoms): 1,565 s on 16 vCPUs (AMD EPYC)."]}